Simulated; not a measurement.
{"formula": "CaC2", "space_group": "I4/mmm", "property": "relaxed structure and ground state", "method": {"name": "PBE+D3", "program": "dft", "in_general": "The crystal is relaxed with density functional theory in a plane-wave PAW code, using PBE+D3, with spin. That is PBE, a GGA functional, with the D3(BJ) correction for dispersion forces. DFT starts from a learned potential's guess (PET-MAD or PET-OMat) where that lies near the starting structure, and from the starting structure too where the guess goes far. A few collinear magnetic orders are tried wherever a moment survives, and the relaxation keeps the starting symmetry unless such an order lowers it. All this is at 0 K, for perfectly ordered crystals, without zero-point energy, spin–orbit coupling or a Hubbard U."}, "values": {"volume_Å3_per_atom": 15.59, "density_g_per_cm3": 2.28, "formation_energy_eV_per_atom": 0.0, "band_gap_eV": 1.23, "least_direct_gap_eV": 2.3, "magnetic_order": "none"}, "structure": {"cell": {"a": 3.837, "c": 6.353}, "sites": [["Ca", "2a", 0, 0, 0], ["C", "4e", 0, 0, 0.4009]], "relaxed_in": "PBE+D3", "starting_structure": "a calculated one from the Materials Project", "before_relaxation": {"space_group": "I4/mmm", "cell": {"a": 3.869, "c": 6.404}, "sites": [["Ca", "2a", 0, 0, 0], ["C", "4e", 0, 0, 0.4021]]}}, "notes_on_the_results": {"notes": ["Relaxed CaC₂: space group I4/mmm, 3 atoms in the primitive cell, 15.59 Å³ per atom, 2.28 g/cm³", "Neighbours: Ca has 10 C (2 at 2.55 and 8 at 2.79 Å). C has 1 C at 1.26 Å and 5 Ca (1 at 2.55 and 4 at 2.79 Å). The shortest Ca–Ca distance is 3.84 Å.", "Formation energy: 0.000 eV per atom, from fcc Ca (space group Fm-3m) and graphite (space group P6_3/mmc).", "Magnetism: no moments survive from a start with parallel spins.", "Band gap (PBE+D3): 1.23 eV, indirect, from a point near k = (0, 0, 0.83) to the zone-boundary point k = (0.5, 0.5, 0). The least direct gap is 2.30 eV, at the zone-boundary point k = (0.5, 0.5, 0). Here k is in the reciprocal axes of the conventional cell."]}, "run_times": {"this_calculation": ["PBE+D3 single point, 2 runs (3 atoms): 3 s (200 k-points, spin-polarised) and 3 s (800 k-points) on 4 vCPUs (Intel Xeon).", "PBE+D3 relaxation (3 atoms, 200 k-points, 6 steps): 3 s on 4 vCPUs (Intel Xeon).", "PBE+D3 single point with band energies, 2 runs (3 atoms, 200 k-points): 2 s (bands at 10 k-points) and 3 s (bands at 114 k-points) on 4 vCPUs (Intel Xeon).", "s-dftd3, D3 dispersion energies at several volumes (3 atoms): 1 s on 4 vCPUs (Intel Xeon).", "Together these used 60 vCPU-seconds."]}}